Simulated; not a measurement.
{"series": "Permittivity and gap: rutile TiO₂ with n times 1 Zn for Ti and 1 O vacancy, in the lowest arrangement found, stress-free", "what_changes": "the share", "about": "These values are gathered from the members' own records, and the series may have further members that aren't given here. A pair of members is compared in the methods that have both. The methods disagree on it if two put it in opposite orders, each by more than any stated margin, and it's otherwise too close to tell if one is within that margin. Signs are counted likewise. A percentage is null where the mean size is within the margin. Agreement between methods doesn't show that they're right.", "quantities": [{"quantity": "1000 over the mean static permittivity", "methods_and_checks": [{"for": ["n = 0"], "about": "DFT in VASP at 0 K, in small ordered cells, from structures that the learned potential PET-MAD proposed. Each functional has its own relaxations. A ferroelectric cell's permittivity is that of one frozen domain. So a dopant or strain that makes it more polar can lower it here, and yet raise it at room temperature, by bringing the Curie point nearer. No such permittivity has a check against measurements. Of the checks against measurements that bear on such cells, r²SCAN+rVV10 passed 1 and missed 2, as the members' records say. Undoped rutile TiO₂ is much too soft here. Its permittivity in r²SCAN+rVV10 is about 270 along a and 440 along c, against a measured 90 and 167 at room temperature, and 115 and 251 at 4 K (Samara and Peercy). So it probably turns polar too readily with strain or dopants. In PBEsol even the stress-free crystal distorts, by its vibration at (½, ½, ¼), which the real one doesn't."}, {"for": ["n = 1 in 16 formula units, Ti₁₅ZnO₃₁", "n = 1 in 12 formula units, Ti₁₁ZnO₂₃", "n = 1 in 8 formula units, Ti₇ZnO₁₅", "n = 2 in 8 formula units, Ti₆Zn₂O₁₄"], "about": "DFT in VASP at 0 K, in small ordered cells, from structures that the learned potential PET-MAD proposed. Each functional has its own relaxations. A ferroelectric cell's permittivity is that of one frozen domain. So a dopant or strain that makes it more polar can lower it here, and yet raise it at room temperature, by bringing the Curie point nearer. No such permittivity has a check against measurements. Of the checks against measurements that bear on such cells, r²SCAN+rVV10 passed 1 and missed 3, as the members' records say. It missed the check of changes with doping and alloying. A doped cell is one arrangement in one shape of cell, either of which can decide the sign of a change. Undoped rutile TiO₂ is much too soft here. Its permittivity in r²SCAN+rVV10 is about 270 along a and 440 along c, against a measured 90 and 167 at room temperature, and 115 and 251 at 4 K (Samara and Peercy). So it probably turns polar too readily with strain or dopants. In PBEsol even the stress-free crystal distorts, by its vibration at (½, ½, ¼), which the real one doesn't."}], "members": [{"member": "n = 0", "note": "Its own record lists a doubt.", "r²SCAN+rVV10": 3.1, "PBEsol": 2.1, "LDA": 4.1}, {"member": "n = 1 in 16 formula units, Ti₁₅ZnO₃₁", "note": "By formal charges, its ions' shifts give a polarisation in µC/cm² of 9.1 in r²SCAN+rVV10, 13.2 in PBEsol and 8.3 in the LDA. Its own record lists a doubt.", "r²SCAN+rVV10": 3.9, "PBEsol": 4.7, "LDA": 5.5}, {"member": "n = 1 in 12 formula units, Ti₁₁ZnO₂₃", "note": "By formal charges, its ions' shifts give a polarisation in µC/cm² of 10.4 in r²SCAN+rVV10, 14.3 in PBEsol and 11.6 in the LDA. Its own record lists a doubt.", "r²SCAN+rVV10": 5.6, "PBEsol": 4.8, "LDA": 6.2}, {"member": "n = 1 in 8 formula units, Ti₇ZnO₁₅", "note": "By formal charges, its ions' shifts give a polarisation in µC/cm² of 16.3 in r²SCAN+rVV10, 18 in PBEsol and 16.7 in the LDA. Its own record lists a doubt.", "r²SCAN+rVV10": 13.7, "PBEsol": 12.2, "LDA": 15.6}, {"member": "n = 2 in 8 formula units, Ti₆Zn₂O₁₄", "note": "As the cell repeats, its added Zn atoms form endless rows of sites under 4.7 Å apart. By formal charges, its ions' shifts give a polarisation in µC/cm² of 19.2 in r²SCAN+rVV10, 20.2 in PBEsol and 19.6 in the LDA. Its own record lists a doubt.", "r²SCAN+rVV10": 30.8, "PBEsol": 30.2, "LDA": 32.4}], "agreement": {"margin": 0.5, "all methods": {"on_each_member's_sign": {"agree": 5, "disagree": 0}, "on_each_pair's_order": {"agree": 9, "disagree": 0, "too_close_to_tell": 1}}, "PBEsol against r²SCAN+rVV10": {"on_each_member's_sign": {"agree": 5, "disagree": 0}, "on_each_pair's_order": {"agree": 9, "disagree": 0, "too_close_to_tell": 1}, "mean_difference": -0.62, "mean_absolute_difference_as_percent_of_the_mean_size": 8.2, "mean_absolute_difference_in_changes_between_members_as_percent_of_their_mean_size": 7.7}, "LDA against r²SCAN+rVV10": {"on_each_member's_sign": {"agree": 5, "disagree": 0}, "on_each_pair's_order": {"agree": 10, "disagree": 0}, "mean_difference": 1.34, "mean_absolute_difference_as_percent_of_the_mean_size": 11.7, "mean_absolute_difference_in_changes_between_members_as_percent_of_their_mean_size": 4.9}}}, {"quantity": "the permittivity between fields of ±1 MV/cm along the most polarisable axis", "methods_and_checks": [{"for": ["n = 0"], "about": "DFT in VASP at 0 K, in small ordered cells, from structures that the learned potential PET-MAD proposed. Each functional has its own relaxations. Of the checks against measurements that bear on such cells, r²SCAN+rVV10 passed none and missed 1, as the members' records say."}, {"for": ["n = 1 in 16 formula units, Ti₁₅ZnO₃₁", "n = 1 in 12 formula units, Ti₁₁ZnO₂₃", "n = 1 in 8 formula units, Ti₇ZnO₁₅", "n = 2 in 8 formula units, Ti₆Zn₂O₁₄"], "about": "DFT in VASP at 0 K, in small ordered cells, from structures that the learned potential PET-MAD proposed. Each functional has its own relaxations. Of the checks against measurements that bear on such cells, r²SCAN+rVV10 passed none and missed 1, as the members' records say. A doped cell is one arrangement in one shape of cell, either of which can decide the sign of a change."}], "members": [{"member": "n = 0", "note": "Its own record lists a doubt.", "r²SCAN+rVV10": 304.0, "PBEsol": 415.0, "LDA": 272.0}, {"member": "n = 1 in 16 formula units, Ti₁₅ZnO₃₁", "note": "The field switches it in PBEsol. Its own record lists a doubt.", "r²SCAN+rVV10": 223.0, "PBEsol": 280.0, "LDA": 197.0}, {"member": "n = 1 in 12 formula units, Ti₁₁ZnO₂₃", "note": "Its own record lists a doubt.", "r²SCAN+rVV10": 208.0, "PBEsol": 258.0, "LDA": 189.0}, {"member": "n = 1 in 8 formula units, Ti₇ZnO₁₅", "note": "Its own record lists a doubt.", "r²SCAN+rVV10": 86.8, "PBEsol": 103.0, "LDA": 74.9}, {"member": "n = 2 in 8 formula units, Ti₆Zn₂O₁₄", "note": "As the cell repeats, its added Zn atoms form endless rows of sites under 4.7 Å apart. Its own record lists a doubt.", "r²SCAN+rVV10": 36.5, "PBEsol": 36.8, "LDA": 34.1}], "agreement": {"margin": 8.2, "all methods": {"on_each_member's_sign": {"agree": 5, "disagree": 0}, "on_each_pair's_order": {"agree": 9, "disagree": 0, "too_close_to_tell": 1}}, "PBEsol against r²SCAN+rVV10": {"on_each_member's_sign": {"agree": 5, "disagree": 0}, "on_each_pair's_order": {"agree": 10, "disagree": 0}, "mean_difference": 46.9, "mean_absolute_difference_as_percent_of_the_mean_size": 27.3, "mean_absolute_difference_in_changes_between_members_as_percent_of_their_mean_size": 39.1}, "LDA against r²SCAN+rVV10": {"on_each_member's_sign": {"agree": 5, "disagree": 0}, "on_each_pair's_order": {"agree": 9, "disagree": 0, "too_close_to_tell": 1}, "mean_difference": -18.3, "mean_absolute_difference_as_percent_of_the_mean_size": 10.6, "mean_absolute_difference_in_changes_between_members_as_percent_of_their_mean_size": 10.9}}}, {"quantity": "the gap, in eV", "methods_and_checks": [{"for": ["n = 0"], "about": "DFT in VASP at 0 K, in small ordered cells, from structures that the learned potential PET-MAD proposed. Each functional has its own relaxations, but for the hybrids and any G₀W₀, which are on the r²SCAN+rVV10 structures. Of the checks against measurements that bear on such cells, HSE06 passed 1 and missed none, as the members' records say."}, {"for": ["n = 1 in 16 formula units, Ti₁₅ZnO₃₁", "n = 1 in 12 formula units, Ti₁₁ZnO₂₃", "n = 1 in 8 formula units, Ti₇ZnO₁₅", "n = 2 in 8 formula units, Ti₆Zn₂O₁₄"], "about": "DFT in VASP at 0 K, in small ordered cells, from structures that the learned potential PET-MAD proposed. Each functional has its own relaxations, but for the hybrids and any G₀W₀, which are on the r²SCAN+rVV10 structures. Of the checks against measurements that bear on such cells, HSE06 passed 1 and missed none, as the members' records say. A doped cell is one arrangement in one shape of cell, either of which can decide the sign of a change."}], "members": [{"member": "n = 0", "note": "Its own record lists a doubt.", "r²SCAN+rVV10": 2.21, "PBEsol": 1.87, "LDA": 1.84, "HSE06": 3.4, "dielectric-dependent hybrid": 3.0, "G₀W₀": 3.56}, {"member": "n = 1 in 16 formula units, Ti₁₅ZnO₃₁", "note": "Its own record lists a doubt.", "r²SCAN+rVV10": 2.36, "PBEsol": 2.04, "LDA": 1.98, "HSE06": 3.56, "dielectric-dependent hybrid": 3.26}, {"member": "n = 1 in 12 formula units, Ti₁₁ZnO₂₃", "note": "Its own record lists a doubt.", "r²SCAN+rVV10": 2.41, "PBEsol": 2.09, "LDA": 2.04, "HSE06": 3.61, "dielectric-dependent hybrid": 3.35}, {"member": "n = 1 in 8 formula units, Ti₇ZnO₁₅", "note": "Its own record lists a doubt.", "r²SCAN+rVV10": 2.62, "PBEsol": 2.26, "LDA": 2.24, "HSE06": 3.82, "dielectric-dependent hybrid": 3.64}, {"member": "n = 2 in 8 formula units, Ti₆Zn₂O₁₄", "note": "As the cell repeats, its added Zn atoms form endless rows of sites under 4.7 Å apart. Its own record lists a doubt.", "r²SCAN+rVV10": 2.89, "PBEsol": 2.52, "LDA": 2.49, "HSE06": 4.11, "dielectric-dependent hybrid": 4.1}], "agreement": {"margin": 0.02, "all methods": {"on_each_member's_sign": {"agree": 5, "disagree": 0}, "on_each_pair's_order": {"agree": 10, "disagree": 0}}, "PBEsol against r²SCAN+rVV10": {"on_each_member's_sign": {"agree": 5, "disagree": 0}, "on_each_pair's_order": {"agree": 10, "disagree": 0}, "mean_difference": -0.342, "mean_absolute_difference_as_percent_of_the_mean_size": 13.7, "mean_absolute_difference_in_changes_between_members_as_percent_of_their_mean_size": 8.6}, "LDA against r²SCAN+rVV10": {"on_each_member's_sign": {"agree": 5, "disagree": 0}, "on_each_pair's_order": {"agree": 10, "disagree": 0}, "mean_difference": -0.38, "mean_absolute_difference_as_percent_of_the_mean_size": 15.2, "mean_absolute_difference_in_changes_between_members_as_percent_of_their_mean_size": 4.3}, "HSE06 against r²SCAN+rVV10": {"on_each_member's_sign": {"agree": 5, "disagree": 0}, "on_each_pair's_order": {"agree": 10, "disagree": 0}, "mean_difference": 1.2, "mean_absolute_difference_as_percent_of_the_mean_size": 48.1, "mean_absolute_difference_in_changes_between_members_as_percent_of_their_mean_size": 3.7}, "dielectric-dependent hybrid against r²SCAN+rVV10": {"on_each_member's_sign": {"agree": 5, "disagree": 0}, "on_each_pair's_order": {"agree": 10, "disagree": 0}, "mean_difference": 0.972, "mean_absolute_difference_as_percent_of_the_mean_size": 38.9, "mean_absolute_difference_in_changes_between_members_as_percent_of_their_mean_size": 59.3}}}]}